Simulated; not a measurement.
{"formula": "SmMgGa", "space_group": "P-62m", "property": "optical response and colour of a metal", "method": {"name": "r²SCAN", "program": "our DFT code", "known_error": "In our tests on 21 metals, its reflectance near 633 nm missed the measured one by 4 percentage points in the median, but by 19 to 28 in copper, TiN and AuAl₂, and in an earlier test by 38 in VN."}, "notes": ["The spectrum is that of independent particles, without local fields or spin–orbit coupling. The free electrons' damping isn't calculated, but taken as 0.1 eV. The transitions between bands are smeared by 0.1 eV, and their lifetimes, which would smooth peaks and dips, are left out.", "A reflectance is a flat surface's at normal incidence, and the colour is that of its mirror reflection in daylight. They and ε are means over polarisations. The film is free-standing and has that mean ε, and the sunlight is AM1.5G. The sphere is far smaller than the wavelength, and a value for a range is a mean over photon energy.", "The 4f electrons of Sm are held in the core, so every transition from or to them is missing.", "The remaining notes are on the crystal's structure and ground state.", "Sm is calculated as trivalent, with its 4f electrons held in the core, so their moment and levels are left out. Its PAW file is pslibrary's, regenerated with an added f projector that was set by agreement with VASP."], "caution": "Some of these results are doubtful; see the notes after them.", "values": {"unscreened_plasma_energy_of_free_electrons_eV": null, "polarisation_of_plasmon_and_onset": "none, as they are those of the mean ε", "lowest_plasmon_eV": null, "interband_onset_eV": null, "reflectance_percent": {"450 nm": 54, "550 nm": 62, "633 nm": 60, "650 nm": 60}, "permittivity_at_633_nm": {"ε1": -1.7, "ε2": 28}, "interband_ε2": {"0.5 eV": 22, "0.75 eV": 38, "1 eV": 44, "1.25 eV": 41, "1.5 eV": 31, "2 eV": 27, "3 eV": 13, "5 eV": 7.0}, "plasmonic_quality_−ε1/ε2_at_633_nm": 0.06, "colour_CIELAB": {"L*": 82, "a*": -4, "b*": 6, "C*": 7}, "sunlight_absorbed_by_an_opaque_piece_percent": 41, "daylight_through_a_10_nm_film_percent": 19, "width_of_hyperbolic_range_eV": 0.0, "absorption_of_a_small_sphere_in_water_um2_per_um3": {"400 to 700 nm": 16, "700 to 1350 nm": 3.6}, "mean_interband_ε2_from_800_to_2500_nm": 37}, "structure": {"cell": {"a": 7.37, "c": 4.483}, "sites": [["Sm", "3f", 0.4243, 0, 0], ["Mg", "3g", 0.7573, 0, 0.5], ["Ga", "1a", 0, 0, 0], ["Ga", "2d", "1/3", "2/3", 0.5]], "relaxed_in": "r²SCAN", "starting_structure": "a measured one from the Crystallography Open Database"}, "ground_state": {"method": "r²SCAN", "program": "our DFT code", "energy_above_hull_meV_per_atom": 0, "magnetic_order_without_4f_moments": "none"}, "notes_on_the_results": {"notes": ["In this method it is a semimetal, whose few free carriers depend on how the Fermi level is smeared. Their plasma energy comes out about 1.3 eV (1.0 across c and 1.7 along c), which is too rough to count as a value, and the plasmon gets none either.", "Up to 8 eV, the mean ε₂ of the transitions between bands has a local peak of 45 at 1.0 eV. It is already over 1 at 0.3 eV, the lowest energy that is looked at, so no onset is given.", "At 633 nm, depending on the polarisation, it reflects 61% across c and 58% along c, a contrast of 2 points by the unrounded values.", "The absorption of a small sphere of it in water has no strong, clear peak between 0.5 and 5 eV, but rises to 80 μm² per μm³ by 5 eV. The sphere's plasmon needs ε₁ near −3.5 and a small ε₂.", "From 2.77 eV to 3.01 eV, ε₁ is negative for one polarisation and positive for another, and that is the widest of several such stretches. But to count as hyperbolic it has to be larger in size than ε₂ in both, and no such range is 0.05 eV wide. Within that stretch it comes nearest at 2.88 eV, where ε is −4.3 + 11i across c and 1.3 + 13i along c.", "The remaining notes are on the crystal's structure and ground state.", "Learned potentials relaxed some other structures of this formula and put them higher, and DFT didn't calculate them, so one may still be lower."]}, "run_times": {"this_property": ["Our DFT code, r²SCAN single point with independent-particle optics (9 atoms, 360 k-points, 75 empty bands): 31 min on 4 vCPUs (AMD EPYC)."]}}